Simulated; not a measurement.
{"formula": "Ca2YSc", "space_group": "P4mm", "property": "optical response and colour of a metal", "method": {"name": "r²SCAN", "program": "dft", "known_error": "In our tests on 21 metals, its reflectance near 633 nm missed the measured one by 4 percentage points in the median, but by 19 to 28 in copper, TiN and AuAl₂, and in an earlier test by 38 in VN."}, "notes": ["The spectrum is that of independent particles, without local fields or spin–orbit coupling. The free electrons' damping isn't calculated, but taken as 0.1 eV. The transitions between bands are smeared by 0.1 eV, and their lifetimes, which would smooth peaks and dips, are left out.", "A reflectance is a flat surface's at normal incidence, and the colour is that of its mirror reflection in daylight. They and ε are means over polarisations. The film is free-standing and has that mean ε, and the sunlight is AM1.5G. The sphere is far smaller than the wavelength, and a value for a range is a mean over photon energy.", "These are the figures of the magnetic order that is given, and can change much with that order. The plasma energy and colour can be far off if the moments are false.", "The lowest plasmon is taken as the first energy at which ε₁ rises through zero with an ε₂ under 2, or under 5 if that zero is sharp. The strongest peak of energy loss can lie far higher. Over 8 eV ε₁ often grazes zero, so the plasmon can be many eV wide, and another zero could have counted. Its energy hasn't been tested against measurement.", "The remaining notes are on the crystal's structure and ground state.", "r²SCAN can give a metal moments that are too large, or that the real one lacks, and can choose the wrong order."], "structure": {"cell": {"a": 3.779, "c": 9.902}, "sites": [["Ca", "1a", 0, 0, 0], ["Ca", "1b", 0.5, 0.5, 0.2961], ["Y", "1a", 0, 0, 0.5686], ["Sc", "1b", 0.5, 0.5, 0.7641]], "relaxed_in": "r²SCAN", "starting_structure": "a calculated one from the Alexandria database"}, "values": {"unscreened_plasma_energy_of_free_electrons_eV": 2.16, "least_unscreened_plasma_energy_over_polarisations_eV": 1.39, "polarisation_of_plasmon_and_onset": "across c", "lowest_plasmon_eV": 10.37, "interband_onset_eV": null, "reflectance_percent": {"450 nm": 50, "550 nm": 64, "633 nm": 67, "650 nm": 66}, "permittivity_at_633_nm": {"ε1": -9.8, "ε2": 11}, "interband_ε2": {"0.5 eV": 47, "0.75 eV": 47, "1 eV": 39, "1.25 eV": 29, "1.5 eV": 21, "2 eV": 10, "3 eV": 4.1, "5 eV": 3.3}, "plasmonic_quality_−ε1/ε2_at_633_nm": 0.89, "colour_CIELAB": {"L*": 84, "a*": -3, "b*": 13, "C*": 13}, "sunlight_absorbed_by_an_opaque_piece_percent": 37, "daylight_through_a_10_nm_film_percent": 45, "width_of_hyperbolic_range_eV": 0.0, "absorption_of_a_small_sphere_in_water_um2_per_um3": {"400 to 700 nm": 42, "700 to 1350 nm": 5.6}, "mean_interband_ε2_from_800_to_2500_nm": 36}, "ground_state": {"method": "r²SCAN", "program": "dft", "energy_above_hull_meV_per_atom": 104, "magnetic_order": "ferromagnetic"}, "notes_on_the_results": {"notes": ["The free electrons' plasma energy is 2.16 eV (2.5 across c and 1.4 along c). The plasmon is given for light polarised across c, where the crystal conducts best. That polarisation's ε₁ first rises through zero at 0.58 eV, but with an ε₂ of 45 that is too damped to count as a plasmon. The lowest zero that is sharp, or has little loss, is the plasmon at 10.37 eV.", "Up to 8 eV, the mean ε₂ of the transitions between bands has local peaks of 3.4 at 4.9 eV and 5.3 at 6.4 eV. For light polarised across c, the ε₂ of the transitions between bands is already over 1 at 0.3 eV, the lowest energy that is looked at, so no onset is given. A clear window, in which it stays under 1 just above the plasmon, is looked for only where the plasmon lies under 5 eV.", "At 633 nm, depending on the polarisation, it reflects 65% across c and 70% along c, a contrast of 6 points by the unrounded values.", "Between 0.5 and 5 eV, a small sphere of it in water absorbs with its most prominent peak at 4.11 eV, where its cross-section for each volume is 98 μm² per μm³ and ε is −1.6 + 3.2i for the polarisation that absorbs most. The sphere's plasmon needs ε₁ near −3.5 and a small ε₂.", "From 0.3 eV, the lowest energy that is looked at, to 0.57 eV, ε₁ is negative for one polarisation and positive for another, and that is the widest of several such stretches. But to count as hyperbolic it has to be larger in size than ε₂ in both, and no such range is 0.05 eV wide. Within that stretch it comes nearest at 0.30 eV, where ε is −29 + 94i across c and 45 + 57i along c."]}, "run_times": {"this_property": ["r²SCAN single point with independent-particle optics (4 atoms, 1,568 k-points, 784-point k-mesh for the optics, 80 bands, k·p interpolation between the k-points, spin-polarised): 3.7 min on 4 vCPUs (Intel Xeon)."]}}